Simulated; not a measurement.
{"formula": "LaNi", "space_group": "Cmcm", "property": "relaxed structure and ground state", "method": {"name": "PBE0", "program": "dft", "in_general": "The crystal is relaxed with density functional theory in a plane-wave PAW code, using PBE0, a hybrid functional with a quarter of exact exchange, with spin. DFT starts from a learned potential's guess (PET-MAD or PET-OMat) where that lies near the starting structure, and from the starting structure too where the guess goes far. A few collinear magnetic orders are tried wherever a moment survives, and the relaxation keeps the starting symmetry unless such an order lowers it. All this is at 0 K, for perfectly ordered crystals, without zero-point energy, spin–orbit coupling, a Hubbard U or long-range dispersion forces. Here r²SCAN relaxes each crystal first and searches its magnetic orders. PBE0 then relaxes it again on a coarser k-mesh, and its energy is corrected to the usual mesh by the change that r²SCAN shows between the two. In HSE06, where we tested it, that leaves an error of about 2 meV per atom in an insulator, and up to 20 in a metal. Where both functionals give a crystal no moments and a gap of over 0.15 eV, and r²SCAN shows that the coarser mesh displaces its structure, that is corrected in the same way.", "caveats": ["Elemental Ni's magnetic order and energy are in doubt, since its d orbitals have several states. In our tests in HSE06, a ferromagnet of lower symmetry lay 0.05 eV per atom below the cubic one that was compared."]}, "notes": ["PBE0 began from r²SCAN's result, and ran on a coarser k-mesh. Its energy is corrected to the usual mesh by the change that r²SCAN shows between the two, which in a metal leaves it uncertain by 5 to 20 meV per atom.", "Elemental Ni's magnetic order and energy are in doubt, since its d orbitals have several states. In our tests in HSE06, a ferromagnet of lower symmetry lay 0.05 eV per atom below the cubic one that was compared."], "values": {"volume_Å3_per_atom": 22.95, "density_g_per_cm3": 7.15, "formation_energy_eV_per_atom": -0.301, "band_gap_eV": 0.0, "magnetic_order": "none"}, "structure": {"cell": {"a": 3.796, "b": 11.016, "c": 4.391}, "sites": [["La", "4c", 0, 0.1315, 0.25], ["Ni", "4c", 0, 0.4241, 0.25]], "relaxed_in": "PBE0", "starting_structure": "a calculated one from the Materials Project", "before_relaxation": {"space_group": "Cmcm", "cell": {"a": 3.81, "b": 10.904, "c": 4.363}, "sites": [["La", "4c", 0, 0.1335, 0.25], ["Ni", "4c", 0, 0.4272, 0.25]]}}, "notes_on_the_results": {"notes": ["Relaxed LaNi: space group Cmcm, 4 atoms in the primitive cell, 22.95 Å³ per atom, 7.15 g/cm³", "Neighbours: La has 7 Ni (6 at 2.97 and 1 at 3.22 Å) and 8 La (2 at 3.63, 2 at 3.80 and 4 at 3.90 Å). Ni has 2 Ni at 2.76 Å and 7 La (6 at 2.97 and 1 at 3.22 Å).", "Formation energy: −0.301 eV per atom, from double hcp La (space group P6_3/mmc) and fcc Ni (space group Fm-3m, antiferromagnetic in the lowest state that our search found in PBE0, unlike the real metal).", "Magnetism: no moments. No lower state with moments came from a search in r²SCAN, or from a start with high spins in PBE0.", "r²SCAN had relaxed the crystal to 22.74 Å³ per atom.", "Band gap (PBE0): none, so it is a metal."]}, "run_times": {"this_calculation": ["r²SCAN single point, 13 runs: from 5 s (4 atoms, 288 k-points) to 35 s (8 atoms, 192 k-points, spin-polarised, light settings) on 4 vCPUs, summing to 3.6 min.", "r²SCAN relaxation (4 atoms, 400 k-points, 7 steps): 10 s on 4 vCPUs (AMD EPYC 9R45).", "r²SCAN relaxation (4 atoms, 2,352 k-points, 6 steps): 36 s on 16 vCPUs (Intel Xeon).", "PBE0 single point, 3 runs (4 atoms, 288 k-points): from 3.8 min to 6.3 min (spin-polarised) on 16 vCPUs, summing to 15 min.", "PBE0 relaxation (4 atoms, 288 k-points, 6 steps): 4.0 min on 16 vCPUs (AMD EPYC).", "Together these used 5.6 vCPU-hours."]}}